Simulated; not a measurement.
{"subject": "Segregation of F as an interstitial to the coincidence interface of Si-terminated NiSi2(111) with Ta-terminated WC-type TaN(0001)", "series": ["Guests as interstitials at the coincidence interface of Si-terminated NiSi2(111) with Ta-terminated WC-type TaN(0001), in which the guest changes", "F as an interstitial at the interfaces of NiSi2 (fluorite), in which the other material or the faces that meet changes"], "method": "Plane-wave PAW r²SCAN, at a cutoff of 570 eV, with no spin–orbit coupling, zero-point energy or entropy. The periodic cell has 189 sites and one guest for every 0.88 nm² of the interface, 10.1 Å from its images. Its size is fixed, and its second interface, whose atoms are held, is 16.1 Å away across the NiSi2. The learned potential PET-MAD proposed forms at the interface from 66 starts. r²SCAN relaxed 6 of those forms, mostly the likeliest to be lowest. The perfect crystal, in a cell of 96 sites, was searched likewise. Throughout, the perfect crystal included, the guest is an added atom. It may prefer another sort of site, which isn't compared here. A guest beside a vacancy wasn't tried, and a large one may lie lower there. Nor was it tried on the sites of the TaN or inside that, where it may lie lower. Relaxations ran to 0.015 eV/Å, looser than the program's default, on 4 k-points with a Gaussian smearing of 0.25 eV. Each energy is a single point on 24 k-points, at a smearing of 0.15 eV, with a search for lower electronic states, extrapolated to no smearing. In those the program solves a few k-points and interpolates to the rest, which isn't its default, and the search's trials take a coarser mesh. The other cells' meshes are about as dense. The other methods are such single points on r²SCAN's lowest structures, scaled to their own volume of NiSi2: PBEsol (510 eV, lengths × 1.0007) and RPBE (510 eV, lengths × 1.0174). Neighbours are an element's atoms up to 1.25 times as far as its nearest. A segregation energy is a form's energy less that of the guest's lowest form in the perfect crystal, so a negative one means that the interface binds it. Whether the guest would dissolve or precipitate isn't tested.", "known_errors": "In our tests on 6 cases at interfaces, twice the area moved the lowest segregation energy by 0.04 eV on average (8% of the mean size, and at most 0.11 eV), and the change in the work of separation by 0.07 eV on average (8% of the mean size, and at most 0.18 eV). Harder searches on other potentials found a form over 0.05 eV lower, in the bulk or at the interface, in none of 20 random cases, and on the faces in 4 of 20. None of those tests had a compound wire or SiO2. An added guest in a conducting compound has many forms. ", "lab_check": "Too few measurements could be compared to pass or fail our segregation energies at interfaces. Against the only one, a loosely measured enthalpy at Al's interface with Al₂O₃, r²SCAN bound the guest too weakly, by 57% of the measured size.", "clean_interface": {"method": "r²SCAN", "surface_cells_of_wire_and_partner": [7, 12], "angle_between_their_shortest_lattice_vectors_deg": 10.9, "wire_strain_percent": 0, "partner_principal_strains_percent": [-1.0, -1.0], "wire_thickness_A": 16.1, "partner_thickness_A": 10.9, "wire_atoms_in_a_full_layer": 21, "wire_atoms_added_at_the_interface": 0, "wires_outer_layers": [{"atoms": 21, "spacing_from_the_partners_first_layer_A": 2.84}], "pairs_across_the_interface": {"Ni-N": {"shortest_A": 4.12}, "Ni-Ta": {"shortest_A": 3.01, "within_3.53_A": {"pairs_per_nm2": 13.7, "mean_A": 3.1}}, "Si-N": {"shortest_A": 3.57}, "Si-Ta": {"shortest_A": 2.47, "within_3.37_A": {"pairs_per_nm2": 30.7, "mean_A": 2.84}}}, "a_layer_of_the_wire": "It has 3 planes, over which its values are means. The outermost plane is 2.12 Å from the partner's first layer.", "work_of_separation_J_m2": 3.55, "work_of_adhesion_against_a_perfect_face_J_m2": 3.55, "work_of_parting_one_layer_within_the_wire_J_m2": 2.13, "found_by": "learned potentials' searches over translations and the number of the wire's formula units, with the lowest forms relaxed in r²SCAN. The orientation and termination were chosen, and the interface was kept sharp."}, "in_the_perfect_crystal": [{"form": "interstitial", "r²SCAN": {"nearest_site_of_the_clean_cell_A": 2.33, "guest_to_neighbours_A": {"Si": [2.35, 2.35, 2.35, 2.35, 2.35, 2.35, 2.35, 2.35], "Ni": [2.75, 2.75, 2.75, 2.75, 2.75, 2.76]}, "guest_Voronoi_volume_A3": 10.1, "largest_move_of_the_host_A": 0.06, "guest_Bader_charge_e": -0.89}}, {"form": "interstitial", "r²SCAN": {"nearest_site_of_the_clean_cell_A": 1.38, "guest_to_neighbours_A": {"Si": [1.78, 1.78], "Ni": [2.04, 2.53]}, "guest_Voronoi_volume_A3": 12.3, "largest_move_of_the_host_A": 0.53, "guest_Bader_charge_e": -1.0, "above_the_lowest_eV": 0.83}}], "at_the_interface": [{"form": "interstitial, on the plane", "such_places_per_nm2": 3.41, "r²SCAN": {"nearest_site_of_the_clean_cell_A": 1.93, "guest_to_neighbours_A": {"Ta": [2.05, 2.08, 2.11], "Ni": [2.42], "N": [2.6], "Si": [2.62, 2.73, 2.77, 2.95, 3.19]}, "guest_Voronoi_volume_A3": 11.9, "largest_move_of_the_host_A": 0.58, "guest_Bader_charge_e": -0.8, "segregation_energy_eV": -1.9}}, {"form": "interstitial, on the plane", "such_places_per_nm2": 3.41, "r²SCAN": {"nearest_site_of_the_clean_cell_A": 1.41, "guest_to_neighbours_A": {"Ta": [2.05, 2.09, 2.11], "N": [2.6], "Si": [2.65, 2.69, 2.87, 2.9, 3.15], "Ni": [2.82, 2.82, 3.35]}, "guest_Voronoi_volume_A3": 12.3, "largest_move_of_the_host_A": 1.66, "guest_Bader_charge_e": -0.8, "segregation_energy_eV": -1.53}}, {"form": "interstitial, 2.4 Å from the plane", "such_places_per_nm2": 3.41, "r²SCAN": {"nearest_site_of_the_clean_cell_A": 1.52, "guest_to_neighbours_A": {"Si": [1.65], "Ni": [2.22, 2.71]}, "guest_Voronoi_volume_A3": 14.7, "largest_move_of_the_host_A": 0.83, "guest_Bader_charge_e": -0.94, "segregation_energy_eV": -1.52}}, {"form": "interstitial, 3.1 Å from the plane", "such_places_per_nm2": 3.41, "r²SCAN": {"nearest_site_of_the_clean_cell_A": 1.27, "guest_to_neighbours_A": {"Si": [1.63]}, "guest_Voronoi_volume_A3": 15.2, "largest_move_of_the_host_A": 0.82, "guest_Bader_charge_e": -0.94, "segregation_energy_eV": -1.48}}, {"form": "interstitial, 0.3 Å from the plane, towards the TaN", "such_places_per_nm2": 3.41, "r²SCAN": {"nearest_site_of_the_clean_cell_A": 1.83, "guest_to_neighbours_A": {"Ta": [2.01, 2.03, 2.08], "Si": [2.45, 2.7, 2.86, 3.0], "N": [2.75, 2.79, 2.84]}, "guest_Voronoi_volume_A3": 11.5, "largest_move_of_the_host_A": 0.25, "guest_Bader_charge_e": -0.83, "segregation_energy_eV": -1.31}}, {"form": "near a site of Si, whose atom it has pushed into a hole, 0.2 Å from the plane", "such_places_per_nm2": 3.41, "r²SCAN": {"site_without_the_guest": {"neighbours": "3 Ni at a mean 2.32 Å, 2 Ta at a mean 2.60 Å and 3 Si at a mean 2.69 Å", "Voronoi_volume_A3": 14.4}, "guest_off_that_site_A": 1.13, "guest_to_neighbours_A": {"Ta": [2.1, 2.13, 2.19], "Ni": [2.48], "N": [2.71]}, "guest_Voronoi_volume_A3": 14.5, "largest_move_of_the_host_but_for_the_pushed_atom_A": 0.74, "guest_Bader_charge_e": -0.8, "segregation_energy_eV": -1.0}}], "lowest_form": {"segregation_energy_eV": {"r²SCAN": -1.9, "PBEsol": -1.49, "RPBE": -1.63}, "agreement": "The methods agree on the sign. In r²SCAN, PBEsol and RPBE the interface binds the guest. They span 0.41 eV, or 22% of the largest."}, "cohesion": {"method": "The cell is parted between its two materials by 13 Å of vacuum, with a dipole correction, and relaxed. The change in the work of separation is the guest's energy on the faces less that in its lowest form at the interface (Rice and Wang's measure), so a positive one strengthens it and a negative one embrittles it. This is ideal brittle parting, with no plasticity, and it matters only as far as the guest gathers there. r²SCAN relaxed 4 of the potential's forms on the faces. The two materials stay joined at the cell's second interface.", "lab_check": "This sort missed its lab check, of the sign of a guest's effect on adhesion. With the guest in the lowest form that counted on either face, r²SCAN (in some cases r²SCAN+rVV10) had the right sign in 12 of 13 cases where it lowers a measured adhesion, and in 6 of 11 where it raises one (3 of 11 before we found values on oxides' faces unsound, and stopped counting them). With the guest kept on the wire's face those were 9 of 13 and 9 of 11. Most of the measurements are loose, and a bare face can be far more reactive than a real one.", "doubts": ["Some of these results are doubtful; see the notes after them."], "with_the_guest_on_the_face_of_the_wire": {"form": "added, 1.6 Å beyond the outermost plane of the face of NiSi2", "r²SCAN": {"guest_to_neighbours_A": {"Si": [1.6]}, "largest_move_of_the_host_A": 0.06, "guest_Bader_charge_e": -0.88, "change_in_work_function_eV": 0.3, "segregation_energy_eV": -4.14}, "change_in_work_of_separation_eV_per_guest": {"r²SCAN": -2.24, "PBEsol": -2.15, "RPBE": -2.24}, "at_this_coverage": {"r²SCAN": {"J_m2": -0.41, "percent_of_the_clean_work": -11.5}}, "agreement": "The methods agree on the sign. In r²SCAN, PBEsol and RPBE it lowers the work of this parting, which isn't the easiest. They span 0.09 eV, or 4% of the largest."}, "with_the_guest_on_the_face_of_the_other_material": {"form": "added, 1.4 Å beyond the outermost plane of the face of TaN", "r²SCAN": {"guest_to_neighbours_A": {"Ta": [2.19, 2.19, 2.2], "N": [2.8]}, "largest_move_of_the_host_A": 0.04, "guest_Bader_charge_e": -0.77, "change_in_work_function_eV": -0.11, "segregation_energy_eV": -4.82}, "change_in_work_of_separation_eV_per_guest": {"r²SCAN": -2.92, "PBEsol": -2.74, "RPBE": -2.72}, "at_this_coverage": {"r²SCAN": {"J_m2": -0.53, "percent_of_the_clean_work": -15.0}}, "agreement": "The methods agree on the sign. In r²SCAN, PBEsol and RPBE it lowers the work of separation of the interface. They span 0.20 eV, or 7% of the largest."}, "notes_on_the_results": {"doubts": ["In r²SCAN, on the faces, the cell without the guest is magnetic, which may be an artefact.", "The clean NiSi2 parts more easily within itself, so this isn't where the joint would break, and its own atoms may also gain by staying on the other face."]}}, "structure": {"about": "The lowest form at the interface, relaxed in r²SCAN, in Å, from the guest outwards. The interface is normal to z.", "cell": [[9.52, 3.298, 0.0], [-7.616, 6.596, 0.0], [0.0, 0.0, 26.968]], "atoms": "F 0.00 0.00 0.00; Ta 1.61 0.51 1.17; Ta -1.33 1.01 1.23; Ta -0.41 -1.75 1.11; Ni -0.93 -0.99 -2.00; N -0.03 -0.08 2.60; Si 0.88 -2.22 -1.09; Si -1.07 2.37 -0.81; Si 0.83 0.34 -2.62; Si -2.72 0.40 -1.06; Si 2.61 1.52 -1.03; Ni 2.73 -0.75 -1.58; Ni 0.81 2.60 -2.01; Ta 0.61 3.24 1.03; Ta 2.54 -2.22 1.07; Si -2.70 -2.11 -1.11; Ta -3.28 -1.14 1.13; N 1.88 2.13 2.56; N -0.98 2.68 2.58; N 0.90 -2.79 2.50; N 2.82 -0.61 2.57; N -1.97 -2.28 2.54; N -2.91 0.50 2.62; Si -1.03 -3.05 -2.82; Ta 1.55 0.49 4.02; Ta -1.31 1.04 4.02; Ta -0.37 -1.72 3.99; Si -1.09 -0.70 -4.19; Ni -3.13 2.64 -1.69; Ta 4.36 -0.04 1.05; Ta -2.27 3.77 1.15; Ta 3.48 2.72 1.10; Ta -4.12 1.65 1.16; Si -1.12 3.66 -2.80; Si 2.71 -2.93 -2.61; Ni 0.81 -4.20 -2.11; Si 2.73 -0.72 -4.02; Si 0.85 4.78 -1.13; Si 0.83 2.56 -4.25; Ni 0.90 0.37 -4.99; Ni -4.84 -0.90 -1.54; Ta 0.60 3.24 3.98; Si 4.75 -1.73 -1.06; Ta 2.49 -2.25 4.00; Ta -3.22 -1.17 4.00; Si 4.65 0.34 -2.55; Si -5.15 1.36 -1.09; N -0.04 -0.08 5.44; N 0.91 4.89 2.48; N 4.70 1.59 2.58; Si -3.01 2.49 -4.06; N -3.86 3.26 2.60; Ni -2.98 0.38 -5.02; Ta 3.44 2.69 4.00; Ta 4.40 -0.06 4.00; Ta -2.26 3.79 4.01; Ni -1.06 -2.91 -5.11; Si 0.84 -4.06 -4.33; Si -1.06 1.43 -5.74; Ta -4.18 1.60 4.01; Si 0.84 -1.80 -5.76; N 1.85 2.14 5.45; N -0.99 2.69 5.44; N 2.81 -0.62 5.46; N -2.91 0.48 5.43; N 0.91 -2.82 5.44; N -1.95 -2.28 5.43; Si -4.76 -0.74 -3.99; N 5.65 -1.15 2.53; Ni -1.10 3.63 -5.05; Ni 2.75 -2.88 -4.95; N -5.76 1.08 2.54; Si 2.79 1.47 -5.76; Si -3.00 -1.81 -5.74; Ni 4.62 0.35 -4.91; Ni 6.61 -0.80 -2.08; Ta -1.31 1.03 6.86; Ta 1.54 0.47 6.92; Ta -0.36 -1.73 6.89; Si -6.71 0.21 -2.67; Ta 7.20 -0.61 0.99; N 4.70 1.58 5.44; N 0.90 4.88 5.43; Si 0.90 0.40 -7.30; Ta -7.00 2.18 0.95; N -3.86 3.25 5.44; Si 0.86 4.73 -5.74; Si 4.64 -1.83 -5.74; Ta 0.59 3.23 6.90; Si -4.85 1.49 -5.74; Ta -3.23 -1.18 6.85; Ta 2.49 -2.26 6.92; Si -2.96 0.40 -7.30; Si 6.58 -0.73 -4.31; N 5.67 -1.16 5.44; Si -1.06 -2.89 -7.36; N -5.77 1.04 5.43; Ta 3.43 2.68 6.89; Ta -2.26 3.79 6.89; Ta -4.18 1.59 6.85; Ta 4.39 -0.07 6.92; Si -1.05 3.66 -7.32; Ni -1.02 1.46 -8.09; Ta 7.25 -0.62 3.97; Si 2.76 -2.87 -7.28; N -0.05 -0.11 8.31; Ni 0.84 -1.80 -8.10; Ta -7.03 2.14 3.96; Ni -6.72 0.32 -4.99; Si 4.65 0.38 -7.26; Ni 2.79 1.52 -8.11; N -2.91 0.48 8.20; N -0.98 2.67 8.29; N 1.84 2.11 8.35; Ni -3.00 -1.80 -8.09; N -1.97 -2.29 8.29; N 0.92 -2.83 8.35; N 2.80 -0.62 8.41; Si -1.07 -0.71 -8.88; Si 2.77 -0.70 -8.77; Si 0.87 2.60 -8.85; Ni 0.87 4.77 -8.03; Ni 4.69 -1.81 -8.08; Ni -4.84 1.55 -8.09; N 4.68 1.59 8.31; Si -2.91 2.59 -8.88; N -3.83 3.24 8.31; N 0.90 4.87 8.38; Si 0.85 -4.00 -8.85; Ta -1.36 0.97 9.67; Si -6.72 0.39 -7.30; Ta -0.37 -1.79 9.76; Ta 1.46 0.43 9.89; Ta 7.25 -0.62 6.90; Ta -7.03 2.13 6.90; Si -4.84 -0.65 -8.89; N 5.66 -1.15 8.35; N -5.77 1.05 8.29; Ta -3.25 -1.11 9.67; Ta 0.53 3.21 9.85; Ta 2.57 -2.31 9.89; Si -1.01 1.51 -10.42; Si 0.85 -1.77 -10.41; Ta -4.11 1.57 9.67; Ta 3.38 2.71 9.76; Ta -2.22 3.81 9.76; Ta 4.39 0.02 9.89; Si 2.80 1.57 -10.41; Si -2.95 -1.76 -10.42; Si 6.60 -0.70 -8.84; Ni -1.07 -0.68 -11.23; Ni 2.79 -0.66 -11.02; Si 0.89 4.82 -10.37; Ni 0.88 2.67 -11.17; Si 4.71 -1.78 -10.40; Si -4.82 1.56 -10.42; Si 0.90 0.43 -11.84; Ni -2.88 2.61 -11.23; Ni 0.85 -3.98 -11.17; Si 1.02 -1.59 11.93; Si -0.81 1.63 11.96; Ni -4.82 -0.60 -11.24; Ta 7.26 -0.56 9.85; Ta -6.99 2.09 9.85; Si 2.86 1.40 11.93; Si -1.02 -2.86 -12.03; Si -2.96 -1.92 11.96; Si 2.78 -2.84 -11.84; Si -2.92 0.45 -12.17; Si -1.01 3.74 -12.03; Ni -2.91 0.48 12.30; Si 4.68 0.43 -11.84; Si 4.53 -1.68 11.93; Si 0.90 4.87 11.92; Ni -0.97 -2.84 12.59; Ni 0.96 0.50 12.91; Ni 6.63 -0.68 -11.16; Si -4.96 1.72 11.96; Ni -1.00 3.81 12.59; Si -1.02 -0.63 13.35; Ni 2.75 -2.78 12.91; Si 2.80 -0.62 -13.32; Ni 4.70 0.41 12.91; Si 0.91 2.70 13.47; Si -6.73 0.45 -12.03; Si -2.89 2.66 13.35; Si 0.87 -3.92 13.47; Si -4.80 -0.60 13.35; Ni -6.75 0.46 12.59; Si 6.63 -0.65 13.47"}, "run_times": ["relaxations with the learned potential PET-MAD, which propose the guest's sites, 4 runs (96 to 189 atoms): 170 to 627 s each on 16 vCPUs (AMD EPYC, Intel Xeon).", "r²SCAN relaxation, 5 runs (96 to 97 atoms): 101 to 169 s each on 8 vCPUs (AMD EPYC, Intel Xeon).", "r²SCAN single point, with a search for lower electronic states, in the DFT code, 3 runs (96 to 97 atoms): 470 to 655 s each on 8 vCPUs (AMD EPYC).", "PBEsol stresses of the perfect crystal, for its lattice, in the DFT code (3 atoms): 6 s on 16 vCPUs (AMD EPYC).", "PBEsol single point, with a search for lower electronic states, in the DFT code, 2 runs (96 to 97 atoms): 281 to 307 s each on 8 vCPUs (AMD EPYC).", "RPBE stresses of the perfect crystal, for its lattice, in the DFT code (3 atoms): 6 s on 16 vCPUs (AMD EPYC).", "RPBE single point, with a search for lower electronic states, in the DFT code, 2 runs (96 to 97 atoms): 262 to 328 s each on 8 vCPUs (AMD EPYC).", "r²SCAN relaxation, 17 runs (189 to 190 atoms): 404 to 2,401 s each on 16 vCPUs (AMD EPYC, AMD EPYC 9755, Intel Xeon).", "r²SCAN single point, with a search for lower electronic states, in the DFT code, 7 runs (189 to 190 atoms): 1,341 to 3,395 s each on 16 vCPUs (AMD EPYC, AMD EPYC 9755, Intel Xeon).", "PBEsol single point, with a search for lower electronic states, in the DFT code, 2 runs (189 to 190 atoms): 796 to 945 s each on 16 vCPUs (Intel Xeon).", "RPBE single point, with a search for lower electronic states, in the DFT code, 2 runs (189 to 190 atoms): 991 to 2,207 s each on 16 vCPUs (Intel Xeon, Intel Xeon 6975P-C).", "r²SCAN relaxation (189 atoms): 24 s on one H100.", "r²SCAN single point, with a search for lower electronic states, in the DFT code, 3 runs (189 to 190 atoms): 254 to 423 s each on one H100.", "PBEsol single point, with a search for lower electronic states, in the DFT code, 3 runs (189 to 190 atoms): 49 to 56 s each on one H100.", "RPBE single point, with a search for lower electronic states, in the DFT code, 3 runs (189 to 190 atoms): 53 to 60 s each on one H100."]}